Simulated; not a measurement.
{"material": "amorphous Ti₆₃Ta₂₄La₁₃ oxide", "nominal_atomic_percent": {"La": 4.26, "O": 67.27, "Ta": 7.86, "Ti": 20.62}, "how_its_cells_were_made": "The learned potential PET-MAD-S 1.6 cooled 6 melts of about 99 atoms (starting temperature 2800 to 3900 K) at 62 to 85 K/ps, with its pressure corrected to DFT's, to 45% of their starting temperature, and then to 300 K in a few ps. VASP, in r²SCAN+rVV10 without spin, then relaxed each glass's atoms and volume at 0 K. Springs kept the hot anions from pairing. So fast a quench leaves more disorder than a real glass has, and the composition may really crystallise or unmix.", "cell": "Number 1 of 6. One cell's values scatter about the glass's.", "atoms_in_the_cell": {"La": 4, "O": 68, "Ta": 8, "Ti": 21}, "structure": {"method": "A learned potential's quench, last relaxed in r²SCAN+rVV10 by our DFT code.", "cubic_cell_side_angstrom": 10.679, "positions_angstrom": {"La": [[5.78, 5.37, 8.84], [10.4, 7.42, 2.22], [6.03, 7.54, 3.19], [1.34, 2.34, 6.42]], "O": [[9.63, 1.97, 2.81], [5.76, 0.61, 5.2], [8.77, 0.86, 0.68], [10.09, 10.08, 2.33], [5.23, 8.84, 1.28], [4.14, 6.49, 4.55], [3.75, 1.22, 3.89], [8.19, 1.35, 6.29], [0.99, 0.24, 0.07], [5.87, 6.56, 6.83], [7.61, 4.51, 10.2], [0.23, 6.71, 7.67], [3.82, 5.05, 7.06], [9.82, 0.13, 8.74], [8.01, 2.06, 9.0], [6.83, 5.62, 4.81], [3.29, 1.2, 6.61], [4.93, 3.58, 4.83], [10.66, 0.8, 5.07], [1.75, 2.36, 8.87], [6.45, 10.67, 10.41], [4.61, 2.75, 2.18], [10.65, 8.55, 4.54], [0.94, 9.44, 7.33], [5.95, 5.28, 2.17], [1.84, 5.05, 9.04], [8.2, 0.05, 4.17], [10.28, 2.78, 0.15], [2.05, 7.39, 6.08], [9.02, 6.74, 0.36], [3.03, 7.17, 8.59], [9.98, 5.14, 9.48], [3.61, 0.28, 1.1], [7.0, 4.04, 7.22], [4.25, 9.26, 6.66], [9.3, 3.42, 5.38], [8.4, 4.09, 1.87], [8.24, 6.38, 2.8], [2.68, 8.4, 0.05], [10.24, 3.22, 7.87], [2.7, 10.36, 9.02], [10.32, 4.91, 3.38], [1.54, 2.87, 4.16], [3.64, 6.68, 1.6], [5.29, 8.58, 9.18], [1.77, 8.84, 2.65], [8.02, 6.52, 8.18], [4.44, 1.92, 9.98], [1.1, 6.08, 0.72], [6.6, 2.54, 0.63], [2.22, 9.85, 4.92], [9.11, 6.07, 5.39], [6.41, 6.78, 0.08], [2.76, 4.33, 2.75], [6.97, 8.51, 5.26], [7.06, 10.3, 7.65], [7.67, 8.92, 1.77], [0.08, 8.24, 9.84], [7.35, 2.96, 3.94], [2.03, 2.48, 0.93], [1.63, 6.55, 3.62], [8.14, 8.93, 9.69], [4.09, 8.87, 3.53], [9.02, 8.44, 6.76], [1.43, 4.77, 5.91], [6.35, 0.74, 2.46], [3.96, 4.92, 10.58], [1.38, 0.87, 2.68]], "Ta": [[2.69, 1.39, 10.16], [5.57, 2.13, 3.81], [8.43, 4.73, 3.93], [2.62, 6.42, 10.51], [8.4, 2.89, 7.33], [0.65, 9.83, 9.16], [7.73, 6.98, 6.3], [3.41, 9.15, 1.64]], "Ti": [[8.31, 2.99, 0.33], [3.82, 0.01, 5.5], [10.67, 1.25, 1.39], [8.18, 10.54, 2.21], [5.5, 1.19, 0.75], [6.54, 8.62, 10.58], [2.06, 5.91, 7.29], [7.2, 10.3, 5.84], [4.97, 5.32, 5.63], [0.69, 10.18, 3.88], [0.44, 3.79, 9.46], [0.11, 8.12, 6.38], [1.33, 4.76, 4.02], [2.65, 7.85, 4.36], [4.26, 4.9, 1.73], [7.67, 5.69, 1.01], [3.78, 8.89, 8.34], [9.13, 1.71, 4.51], [2.66, 2.33, 2.78], [7.98, 0.04, 9.18], [9.54, 6.85, 9.19]]}}, "density": {"method": "The volume that VASP's r²SCAN+rVV10 gave after the learned potential's quench.", "known_error": "It was 4% from the measured density (root mean square) in 45 oxide glasses and dense films.", "g_per_cm3": 5.59}, "thermal_conductivity": {"method": "Calculated by the harmonic theory of Allen and Feldman, in r²SCAN+rVV10 without spin, by our plane-wave PAW DFT code. That relaxed the cell's atoms again at its volume, to 0.003 eV/Å, and found its force constants by perturbation theory, at 500 eV and Γ. They were interpolated to 4×4×4 wavevectors, with the long-ranged forces of the Born charges. A mode's diffusivity sums its couplings to the others by the heat flux, and we gave that sum's delta function a Gaussian's standard deviation of 1.2 meV, which is four spacings of the lower half of the modes. The modes have Bose–Einstein statistics, and the structure is frozen at every temperature. Anharmonicity, the long free paths of sound waves, any electrons' heat and a film's interfaces are left out.", "known_error": "It usually reads low, and it failed its check on films. For about 55 bulk oxide glasses at room temperature, it gave a median 0.8 of the measured value, and 0.65 to 1.1 for eight in ten. About a quarter of those were measured as diffusivities, which we multiplied by our own heat capacities. For 19 oxide and nitride films the median was 0.8 too, but that range was 0.5 to 1.6, and it predicted the changes between one laboratory's films no better than assuming none. In–Zn and In–Ga–Zn oxides read 0.45 to 0.75, and no oxide of Hf or Zr could be checked. Other temperatures are nearly unchecked, and the cold values can be much lower still, as Si₃N₄'s was at 100 K.", "at_300_k_w_per_m_k": 0.97, "along_x_y_and_z_at_300_k_w_per_m_k": [1.01, 0.919, 0.987], "by_temperature_w_per_m_k": {"100 K": 0.432, "150 K": 0.634, "200 K": 0.784, "250 K": 0.892, "300 K": 0.97, "400 K": 1.07, "500 K": 1.13, "600 K": 1.16}}, "dielectric_response": {"method": "Perturbation theory in r²SCAN+rVV10 by our DFT code, on a shifted 2×2×2 mesh, with the ions' part from the harmonic modes at Γ. One soft mode can dominate that part in a cell.", "known_error": "These weren't themselves checked against measurements. In 356 oxide cells both constants were a median 2% above those of a method in VASP, whose static constant erred by about 25% against measured oxides. That one was 1.6 to 1.8 times too high for five of nine films with much La or Zr, and only 0.4 to 0.6 of the four highest measured constants, those of Nb₂O₅, SrTa₂O₆, LaLuO₃ and a bismuth borate.", "electronic_dielectric_constant": 5.19, "static_dielectric_constant": 31.0, "mean_born_charges_e": {"La": 4.53, "O": -2.64, "Ta": 6.08, "Ti": 5.36}}, "run_times": ["r²SCAN+rVV10 relaxation, perturbation theory with a field and Allen–Feldman sums in our DFT code (101 atoms): 675 s on 16 vCPUs (AMD EPYC)."]}